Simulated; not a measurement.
{"formula": "Mn2P2O7", "space_group": "C2/m", "property": "surface energy and band edges", "of": {"face": "(1 1 -1)", "termination": "half a plane of O, with half a plane of O at 1.09 Å and P at 1.26 Å beneath it as cut"}, "method": {"name": "r²SCAN+U (U = 1.7 eV on Mn) on a slab", "program": "dft", "known_error": "Magnets with a gap are untested, and on ten faces of other crystals ionisation energies were on average 0.8 eV too low in r²SCAN and 0.4 eV off in HSE06, and up to 1.7 and 1.1 too low. No slab in those tests had a U."}, "notes": ["The slab was started in the crystal's magnetic order, and no other was tried at the face.", "The band edges are the crystal's own, and leave out the face's states in the gap.", "The moments are sizes, for each element's outermost atoms, however deep those lie. Each is within a sphere whose radius is about 0.4 of its atom's shortest bond, so a change in that bond at the face changes the value by that alone.", "The cut isn't flat, but goes round some atoms.", "The cut breaks 17.5 Mn–O (2.14 to 2.31 Å) bonds per nm², for the two new faces together.", "With a U, the d or f electrons at a face may have several states, and no other was sought.", "The slab is bare and stoichiometric. A learned potential (PET-OMat) chose its cut and starting positions, from which r²SCAN+U relaxed it, with its middle held. A reconstruction may have been missed.", "The remaining notes are on the crystal's structure and ground state.", "In our tests on oxides of divalent Mn or Ni, the gap in r²SCAN with a U was mostly too narrow, by up to 1.8 eV.", "r²SCAN+U can choose the wrong magnetic order, or give one to a crystal that really has none."], "values": {"surface_energy_J_per_m2": 0.93, "ionisation_energy_eV": 7.7, "electron_affinity_eV": 3.41, "gap_at_face_eV": 3.99, "empty_surface_states_below_conduction_bottom_eV": 0.3, "tensile_surface_stress_averaged_over_directions_N_per_m": 2.3, "outer_atoms_move_out_from_slab_middle_A": {"O": -0.61}, "moment_within_spheres_of_topmost_atoms_μB": {"Mn": 4.11}, "their_moment_within_spheres_in_the_crystal_μB": {"Mn": 4.26}}, "structure": {"cell": {"a": 6.646, "b": 8.598, "c": 4.55, "beta": 102.63}, "sites": [["Mn", "4g", 0, 0.3086, 0], ["P", "4i", 0.2167, 0, 0.4089], ["O", "2c", 0, 0, 0.5], ["O", "4i", 0.3733, 0, 0.7078], ["O", "8j", 0.226, 0.1472, 0.2257]], "relaxed_in": "r²SCAN+U (U = 1.7 eV on Mn)", "starting_structure": "a calculated one from the Materials Project", "slab": {"atoms": 110, "thickness_A": 18.5, "surface_cell": {"a": 7.19, "b": 9.73, "gamma": 101.6}}}, "ground_state": {"method": "r²SCAN+U", "program": "dft", "energy_above_hull_meV_per_atom": 0, "magnetic_order": "antiferromagnetic"}, "notes_on_the_results": {"notes": ["A calculation of the band edges in HSE06 failed.", "Another cut of this face gives 0.92 J/m²."]}, "run_times": {"this_property": ["The learned potential PET-OMat, first guess at the structure, which DFT may not use (22 atoms): 10 s on 4 vCPUs (AMD EPYC).", "The learned potential PET-OMat, screening and relaxations of candidate slabs, 4 runs: from 1.9 min (at most 96 atoms, 1 face) to 11 min (at most 200 atoms, 5 faces) on 16 vCPUs, summing to 24 min.", "r²SCAN+U relaxation in a fixed cell, 8 runs (spin-polarised, cell with vacuum): from 35 s (44 atoms, 8 k-points, 5 steps) to 2.4 min (110 atoms, 6 k-points, 8 steps) on 16 vCPUs (AMD EPYC), summing to 10 min.", "r²SCAN+U single point, 15 runs (spin-polarised): from 9 s (22 atoms, 60 k-points) to 85 s (110 atoms, 9 k-points, cell with vacuum) on 16 vCPUs (AMD EPYC), summing to 8.4 min.", "r²SCAN+U single point with band energies, 4 runs (spin-polarised, cell with vacuum): from 83 s (66 atoms, 10 k-points, bands at 22 k-points) to 3.1 min (110 atoms, 9 k-points, bands at 17 k-points) on 16 vCPUs (AMD EPYC), summing to 8.4 min.", "r²SCAN+U single point with band energies, 2 runs (22 atoms, bands at 1 k-point, spin-polarised): 19 s (24 k-points) and 25 s (45 k-points) on 4 vCPUs (AMD EPYC).", "HSE06 single point with band energies (22 atoms, 24 k-points, bands at 1 k-point, spin-polarised): 39 s on 16 vCPUs (AMD EPYC).", "HSE06 single point, 2 runs (44 atoms, 6 k-points, spin-polarised, cell with vacuum): 10 to 27 min each on 16 vCPUs (AMD EPYC).", "HSE06 single point, unfinished, 2 runs (66 atoms, 4 k-points, spin-polarised, cell with vacuum): 5.0 h each on 16 vCPUs (AMD EPYC).", "Together these used 184 vCPU-hours.", "These runs were for 4 cuts of its faces together."]}}